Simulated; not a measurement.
{"formula": "CaHf2F11", "space_group": "Ibam", "property": "phonon spectrum", "method": {"name": "harmonic phonons by finite displacements in r²SCAN", "program": "Our DFT code for the forces and phonopy 4.13 for the interpolation, with our own scripts for the force constants and sums", "known_error": "In our tests of r²SCAN, 11 of 136 crystals with a measured structure had an imaginary mode, and in 7 crystals whose lowest mode was at 20i to 73i cm⁻¹, VASP's lay within 9 cm⁻¹ of it."}, "notes": ["The force constants are from frozen waves at 5 distinct wavevectors, on a superlattice that is at least 15 Å across.", "The electrons are smeared by 0.15 eV, which weakens any anomaly that comes from the Fermi surface.", "The zone's boundary is listed only where a wave doubles the cell.", "The k-points can move a metal's low modes far: in our tests a denser mesh raised one by half in one metal, and made a large imaginary one real in another.", "The spectrum is that of this magnetic state, and weak moments that the real metal lacks could hide an instability.", "The dispersion's lines are in the reciprocal axes of the conventional cell, and run from Γ up to the wave that doubles the primitive cell. A point with * is interpolated, which is least sure for the lowest branches, and can make a real mode imaginary.", "A negative frequency is an imaginary one.", "Wavevectors q are in the reciprocal axes of the conventional cell.", "The values leave out spin–orbit coupling.", "The remaining notes are on the crystal's structure and ground state.", "r²SCAN can give a metal moments that are too large, or that the real one lacks, and can choose the wrong order."], "caution": "Some of these results are doubtful; see the notes after them.", "structure": {"cell": {"a": 7.759, "b": 10.049, "c": 10.703}, "sites": [["Ca", "4a", 0, 0, 0.25], ["Hf", "8j", 0.1357, 0.3197, 0], ["F", "4d", 0.5, 0, 0], ["F", "8j", 0.1285, 0.7174, 0], ["F", "16k", 0.1027, 0.1832, 0.1365], ["F", "16k", 0.2361, 0.0785, 0.368]], "relaxed_in": "r²SCAN", "starting_structure": "a calculated one from the Alexandria database"}, "values": {"has_imaginary_modes": true, "most_imaginary_frequency_cm-1": -74, "most_imaginary_at": "q = (0, 0, 1)", "highest_frequency_cm-1": 626, "optical_frequencies_at_gamma_cm-1": [-47, -16, 11, 24, 33, 62, 65, 68, 76, 78, 80, 82, 84, 94, 98, 100, 116, 121, 122, 124, 126, 136, 138, 138, 140, 149, 149, 156, 157, 163, 163, 168, 170, 176, 179, 182, 183, 184, 194, 200, 201, 206, 206, 210, 210, 211, 218, 222, 224, 229, 239, 241, 259, 282, 298, 310, 312, 325, 330, 386, 398, 401, 414, 421, 422, 422, 430, 442, 446, 448, 452, 454, 458, 458, 472, 472, 498, 560, 561, 589, 623], "frequencies_at_zone_boundary_cm-1": {"q = (0, 0, 1)": [-74, 35, 43, 48, 48, 49, 52, 57, 59, 59, 71, 77, 77, 78, 80, 82, 86, 98, 102, 111, 113, 115, 115, 122, 130, 138, 139, 146, 152, 153, 163, 171, 177, 178, 178, 181, 182, 182, 184, 186, 187, 190, 192, 199, 201, 204, 206, 209, 211, 212, 214, 221, 227, 228, 247, 257, 276, 296, 312, 314, 321, 329, 391, 399, 400, 407, 418, 419, 426, 438, 443, 446, 448, 451, 454, 459, 460, 474, 474, 498, 538, 566, 588, 626], "q = (1/2, 1/2, 0)": [-60, -30, 24, 35, 43, 49, 52, 54, 61, 69, 71, 74, 74, 77, 84, 95, 96, 103, 106, 107, 112, 115, 118, 122, 124, 129, 136, 138, 140, 148, 151, 153, 156, 165, 170, 174, 183, 184, 185, 186, 189, 190, 192, 194, 200, 207, 209, 215, 219, 220, 225, 227, 235, 238, 272, 276, 280, 285, 299, 303, 334, 339, 389, 394, 397, 407, 418, 422, 427, 428, 443, 446, 450, 455, 455, 458, 460, 460, 480, 483, 566, 573, 597, 604], "q = (1/2, 0, 1/2)": [-44, -44, -9, -9, 46, 46, 58, 58, 64, 64, 75, 75, 88, 88, 90, 90, 101, 101, 105, 105, 113, 113, 115, 115, 124, 124, 134, 134, 140, 140, 149, 149, 163, 163, 172, 172, 179, 179, 187, 187, 193, 193, 196, 196, 200, 200, 215, 215, 220, 220, 225, 225, 240, 240, 272, 272, 284, 284, 297, 297, 340, 340, 389, 389, 403, 403, 424, 424, 426, 426, 446, 446, 449, 449, 454, 454, 465, 465, 480, 480, 569, 569, 600, 600], "q = (0, 1/2, 1/2)": [-42, -42, 38, 38, 45, 45, 51, 51, 63, 63, 76, 76, 76, 76, 86, 86, 92, 92, 104, 104, 108, 108, 126, 126, 130, 130, 138, 138, 149, 149, 160, 160, 169, 169, 171, 171, 184, 184, 188, 188, 192, 192, 199, 199, 204, 204, 213, 213, 215, 215, 217, 217, 233, 233, 247, 247, 290, 290, 306, 306, 332, 332, 391, 391, 406, 406, 423, 423, 427, 427, 445, 445, 448, 448, 460, 460, 460, 460, 489, 489, 552, 552, 612, 612]}, "dispersion_cm-1": {"(ζ, 0, 0)": {"ζ = 0": [-47, -16, 0, 0, 0, 11, 24, 33, 62, 65, 68, 76, 78, 80, 82, 84, 94, 99, 100, 116, 121, 122, 124, 126, 136, 138, 138, 140, 149, 149, 156, 157, 163, 163, 168, 170, 176, 179, 182, 183, 184, 194, 200, 201, 206, 206, 210, 210, 211, 218, 222, 224, 229, 239, 241, 259, 282, 298, 310, 312, 325, 330, 386, 398, 401, 414, 421, 422, 422, 430, 442, 446, 448, 452, 454, 458, 458, 472, 472, 498, 560, 561, 589, 623], "ζ = 1/2*": [-55, -55, 24, 38, 41, 48, 57, 63, 64, 66, 75, 78, 81, 93, 94, 94, 95, 105, 106, 107, 111, 112, 112, 115, 116, 125, 129, 138, 139, 141, 147, 156, 157, 169, 170, 172, 180, 182, 182, 190, 192, 194, 194, 194, 201, 201, 208, 217, 220, 223, 225, 225, 238, 241, 271, 272, 284, 286, 295, 299, 338, 342, 388, 391, 398, 409, 419, 421, 427, 429, 442, 448, 449, 454, 454, 454, 461, 466, 479, 482, 568, 570, 599, 603], "ζ = 1": [-74, 35, 43, 48, 48, 49, 52, 57, 59, 59, 71, 77, 77, 78, 80, 82, 86, 98, 102, 111, 113, 115, 115, 122, 130, 138, 139, 146, 152, 153, 163, 171, 177, 178, 178, 181, 182, 182, 184, 186, 187, 190, 192, 199, 201, 204, 206, 209, 211, 212, 214, 221, 227, 228, 247, 257, 276, 296, 312, 314, 321, 329, 391, 399, 400, 407, 418, 419, 426, 438, 443, 446, 448, 451, 454, 459, 460, 474, 474, 498, 538, 566, 588, 626]}, "(0, ζ, 0)": {"ζ = 0": [-47, -16, 0, 0, 0, 11, 24, 33, 62, 65, 68, 76, 78, 80, 82, 84, 94, 99, 100, 116, 121, 122, 124, 126, 136, 138, 138, 140, 149, 149, 156, 157, 163, 163, 168, 170, 176, 179, 182, 183, 184, 194, 200, 201, 206, 206, 210, 210, 211, 218, 222, 224, 229, 239, 241, 259, 282, 298, 310, 312, 325, 330, 386, 398, 401, 414, 421, 422, 422, 430, 442, 446, 448, 452, 454, 458, 458, 472, 472, 498, 560, 561, 589, 623], "ζ = 1/2*": [-64, -3, 29, 39, 41, 52, 54, 59, 62, 66, 73, 73, 80, 80, 80, 86, 90, 91, 100, 103, 107, 112, 125, 130, 130, 134, 139, 139, 143, 155, 156, 164, 164, 169, 172, 181, 181, 182, 184, 185, 185, 192, 202, 205, 205, 205, 208, 210, 211, 217, 220, 221, 230, 237, 245, 249, 289, 291, 304, 307, 332, 332, 391, 393, 401, 411, 419, 421, 425, 432, 443, 446, 448, 455, 456, 458, 459, 461, 489, 489, 545, 559, 610, 613], "ζ = 1": [-74, 35, 43, 48, 48, 49, 52, 57, 59, 59, 71, 77, 77, 78, 80, 82, 86, 98, 102, 111, 113, 115, 115, 122, 130, 138, 139, 146, 152, 153, 163, 171, 177, 178, 178, 181, 182, 182, 184, 186, 187, 190, 192, 199, 201, 204, 206, 209, 211, 212, 214, 221, 227, 228, 247, 257, 276, 296, 312, 314, 321, 329, 391, 399, 400, 407, 418, 419, 426, 438, 443, 446, 448, 451, 454, 459, 460, 474, 474, 498, 538, 566, 588, 626]}, "(0, 0, ζ)": {"ζ = 0": [-47, -16, 0, 0, 0, 11, 24, 33, 62, 65, 68, 76, 78, 80, 82, 84, 94, 99, 100, 116, 121, 122, 124, 126, 136, 138, 138, 140, 149, 149, 156, 157, 163, 163, 168, 170, 176, 179, 182, 183, 184, 194, 200, 201, 206, 206, 210, 210, 211, 218, 222, 224, 229, 239, 241, 259, 282, 298, 310, 312, 325, 330, 386, 398, 401, 414, 421, 422, 422, 430, 442, 446, 448, 452, 454, 458, 458, 472, 472, 498, 560, 561, 589, 623], "ζ = 1/2*": [-52, -20, 22, 33, 35, 37, 44, 54, 60, 62, 65, 69, 77, 79, 84, 88, 90, 100, 103, 107, 112, 117, 120, 126, 134, 136, 138, 146, 148, 151, 158, 167, 168, 171, 171, 177, 181, 182, 184, 187, 188, 191, 195, 196, 203, 206, 208, 209, 213, 218, 218, 223, 225, 236, 243, 258, 279, 297, 312, 312, 323, 329, 388, 398, 404, 406, 421, 425, 426, 429, 442, 446, 447, 448, 454, 459, 460, 473, 473, 498, 550, 563, 589, 625], "ζ = 1": [-74, 35, 43, 48, 48, 49, 52, 57, 59, 59, 71, 77, 77, 78, 80, 82, 86, 98, 102, 111, 113, 115, 115, 122, 130, 138, 139, 146, 152, 153, 163, 171, 177, 178, 178, 181, 182, 182, 184, 186, 187, 190, 192, 199, 201, 204, 206, 209, 211, 212, 214, 221, 227, 228, 247, 257, 276, 296, 312, 314, 321, 329, 391, 399, 400, 407, 418, 419, 426, 438, 443, 446, 448, 451, 454, 459, 460, 474, 474, 498, 538, 566, 588, 626]}}, "density_of_states": {"bin_width_cm-1": 40, "percent_of_modes": [3, 11, 11, 11, 15, 11, 3, 5, 2, 3, 7, 10, 2, 1, 2, 1], "percent_imaginary": 2.5}, "mean_frequency_cm-1": null, "zero_point_energy_meV_per_atom": null, "vibrational_entropy_J_per_K_mol_atoms": null, "isochoric_heat_capacity_J_per_K_mol_atoms": null}, "ground_state": {"method": "r²SCAN", "program": "our DFT code", "energy_above_hull_meV_per_atom": 93, "magnetic_order": "ferromagnetic", "kind_of_order_is_decided_in_this_method": false}, "notes_on_the_results": {"notes": ["The imaginary modes weren't calculated again with more k-points, although too few can make one where the bands are steep.", "There are imaginary modes at 5 of the 5 wavevectors that were calculated. The lowest calculated mode is 74i cm⁻¹ at the zone-boundary point q = (0, 0, 1). It has 92% of its kinetic energy on F. F moves furthest. So in r²SCAN the crystal would distort at 0 K, but that functional can invent such a mode in a magnetic metal. In our test it gave a stable ferromagnet (hcp Co) a mode of about 250i cm⁻¹ in two codes, where PBEsol has a real one at 266 cm⁻¹.", "The sums over the modes don't count as values, since they need every mode to be real. With every imaginary mode, which is 2.5% of all, taken as a real one of the same size, the sums over the zone give a mean frequency of 237 cm⁻¹, a zero-point energy of 44.1 meV per atom, and at 298 K an entropy of 29.8 and a heat capacity of 21.7 J/(K·mol of atoms). The lowest gap in the spectrum runs from 314 to 321 cm⁻¹.", "It's calculated as a metal, without LO–TO splitting, so if the real crystal has a gap, the top of each band of modes may be too low.", "The forces are those of its calculated ferromagnetic order at 0 K.", "The remaining notes are on the crystal's structure and ground state.", "The magnetic order is undecided, since a rougher run with opposed spins, which are slight within the atomic spheres, ended near or below parallel spins and wasn't followed up.", "The ground state's Fermi level lies about 0.1 eV below a gap of about 7.4 eV, with 2 holes between them for every 28 atoms. The crystal's carriers and moments are those of holes in its anions' p bands. A functional without exact exchange spreads such holes too far, and so can a hybrid on the same symmetric structure. A real crystal would probably trap them, on single anions or in bonds between two, and not be a magnetic metal."]}, "run_times": {"this_property": ["Our DFT code, r²SCAN single point, 108 runs (spin-polarised): from 45 s (28 atoms, 128 k-points) to 8.2 min (56 atoms, 64 k-points) on 16 vCPUs, summing to 5.4 h.", "phonopy, phonon spectrum and thermal properties from given force constants (28 atoms): 4 s on 4 vCPUs (Intel Xeon).", "phonopy, phonon density of states from given force constants (28 atoms): 3 s on 4 vCPUs (Intel Xeon).", "phonopy, phonon dispersion from given force constants (28 atoms): 2 s on 4 vCPUs (Intel Xeon).", "Together these used 86 vCPU-hours."]}}